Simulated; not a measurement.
{"formula": "CsPb2VI8", "space_group": "P-1", "property": "electric field gradients and quadrupole couplings", "method": {"name": "r²SCAN+U+rVV10 (U = 1 eV on V)", "program": "dft", "known_error": "In our tests on 74 crystals, none a known magnet or with a U, 83 quadrupole couplings lay typically 10% from the measured ones, but small ones can be far off, and in four salts with nearly degenerate d orbitals Fe's Mössbauer splittings were mostly 1.6 to 3 times too large."}, "notes": ["The gradients are for atoms at rest. Vzz is the tensor's principal value of largest size. A coupling is the size of eQVzz/h, for the isotope's tabulated quadrupole moment Q (Stone, IAEA, INDC(NDS)-0833, 2021). A site's number counts its element's sites in the structure's order.", "Spin–orbit coupling is left out, which can move the gradients at and beside Pb and I. In our tests it moved some heavy elements' by next to nothing, and Bi's in Bi₂Se₃ by over half.", "We haven't compared a gradient at Pb with measurement, so the known error doesn't cover it.", "The gradients are those of the magnetic state, whose order, uneven filling of the orbitals or slight distortion can give a site a gradient or an asymmetry that the structure's symmetry forbids. Where it makes a site's atoms differ, the largest is given. An NQR line leaves out the hyperfine field of that order, which would split it.", "The remaining notes are on the crystal's structure and ground state.", "In our tests on five chlorides and bromides, the gap in r²SCAN with a U was up to 1.5 eV too narrow.", "With spin–orbit coupling a gap in r²SCAN+U+rVV10 is usually too narrow, so it needn't be nearer the real one than the gap without.", "r²SCAN+U+rVV10 can choose the wrong magnetic order, or give one to a crystal that really has none."], "caution": "Some of these results are doubtful; see the notes after them.", "values": {"sites": {"Cs": {"Vzz_1e21_V_per_m2": -3.09, "asymmetry": 0.94, "isotope": "133Cs", "quadrupole_coupling_size_MHz": 0.256, "highest_NQR_line_MHz": 0.05}, "Pb": {"Vzz_1e21_V_per_m2": -5.96, "asymmetry": 0.94}, "V": {"Vzz_1e21_V_per_m2": 7.03, "asymmetry": 0.26, "isotope": "51V", "quadrupole_coupling_size_MHz": 8.84, "highest_NQR_line_MHz": 1.88}, "I1": {"Vzz_1e21_V_per_m2": -23.7, "asymmetry": 0.69, "Vzz_axis": "at 89° to its shortest bond (to V)", "isotope": "127I", "quadrupole_coupling_size_MHz": 395, "highest_NQR_line_MHz": 110}, "I2": {"Vzz_1e21_V_per_m2": 20.6, "asymmetry": 0.41, "Vzz_axis": "towards a neighbouring V", "isotope": "127I", "quadrupole_coupling_size_MHz": 343, "highest_NQR_line_MHz": 99.8}, "I3": {"Vzz_1e21_V_per_m2": 19.7, "asymmetry": 0.67, "Vzz_axis": "towards a neighbouring V", "isotope": "127I", "quadrupole_coupling_size_MHz": 328, "highest_NQR_line_MHz": 91.5}, "I4": {"Vzz_1e21_V_per_m2": 23.7, "asymmetry": 0.94, "Vzz_axis": "at 18° to its shortest bond (to Pb)", "isotope": "127I", "quadrupole_coupling_size_MHz": 395, "highest_NQR_line_MHz": 105}}}, "structure": {"cell": {"a": 7.817, "b": 7.445, "c": 8.92, "alpha": 72.92, "beta": 90.58, "gamma": 91.98}, "sites": [["Cs", "1a", 0, 0, 0], ["Pb", "2i", 0.4433, 0.4967, 0.2624], ["V", "1g", 0, 0.5, 0.5], ["I", "2i", 0.0436, 0.4154, 0.2198], ["I", "2i", 0.2515, 0.2452, 0.6295], ["I", "2i", 0.2489, 0.7896, 0.4116], ["I", "2i", 0.4495, 0.7806, 0.9337]], "relaxed_in": "r²SCAN+U+rVV10 (U = 1 eV on V)", "starting_structure": "a calculated one from the Alexandria database"}, "ground_state": {"method": "r²SCAN+U+rVV10", "program": "dft", "energy_above_hull_meV_per_atom": 34, "magnetic_order": "antiferromagnetic", "kind_of_order_is_decided_in_this_method": false}, "notes_on_the_results": {"notes": ["By Löwdin's projections, I1's p orbital along the axis of Vzz holds 1.88 electrons, and the two across it 1.71 each on average; I2's p orbital along the axis of Vzz holds 1.69 electrons, and the two across it 1.80 each on average; I4's p orbital along the axis of Vzz holds 1.64 electrons, and the two across it 1.82 each on average. These counts move charge from anions to cations, so they compare only between sites with like neighbours, and to about 0.03 electron. In our tests an imbalance of under 0.2 electron followed the gradient poorly.", "Where the asymmetry is near 1, Vzz's sign and axis say little.", "The remaining notes are on the crystal's structure and ground state.", "The crystal's relaxation moved far from the starting structure.", "The magnetic order is undecided, since the lowest states are too close to rank with confidence.", "The electrons with a U may settle in several states, and this is the lowest that a search found in this cell.", "The ground state's band edges weren't searched for again with spin–orbit coupling, so its gap with that may be too wide."]}, "run_times": {"this_property": ["r²SCAN+U+rVV10 single point with electric field gradients (24 atoms, 45 k-points, spin-polarised): 3.0 min on 16 vCPUs (Intel Xeon).", "r²SCAN+U+rVV10 single point (24 atoms, 45 k-points, spin-polarised): 4.5 min on 16 vCPUs (Intel Xeon).", "Together these used 2.0 vCPU-hours."]}}